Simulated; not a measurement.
{"formula": "TlRu(PO4)2", "space_group": "R-3", "property": "relaxed structure and formation energy", "method": {"name": "r²SCAN", "program": "our DFT code", "known_error": "On oxides and halides in our tests, it missed measured formation enthalpies by 0.07 eV per atom and volumes by 1% on average. Its competing phases and elements may have used any of our builds. Put on one zero, their energies agreed within 0.13 meV per atom in nine of ten, but about one magnetic run in fifty ended in another state."}, "notes": ["The values with spin–orbit coupling rest on a further run, with no atom moved and the spins started along c. All the others leave it out. In our tests on six compounds, our DFT code and VASP differed by 0.01 eV per atom on average in the coupling's effect on the formation energy.", "The hull is built from a list of measured and predicted phases of these elements, in the same method. Most of those were relaxed by a learned potential and then loosely by DFT, which in a few left the potential's cell as it was.", "In our tests the cohesive energies of 22 transition metals missed by 0.4 eV per atom on average, and a compound carries its elements' errors in proportion.", "Without spin–orbit coupling, which lowers free atoms of Tl, Pb, Bi and Po, the cohesive energy is too high.", "A label such as O1 counts that element's sites, in the structure's order.", "The formation energy is relative to hcp Tl, hcp Ru, black P (measured enthalpies usually start from red P or else from white P, which lies higher) and O₂ molecules.", "Our list of phases has no other structure of this formula, so none was compared.", "Its gap is called direct or indirect in the zone of the magnetic cell, which is twice as large as the crystal's primitive cell and folds its bands.", "The magnetic orders were compared without spin–orbit coupling, which is strong on Ru, and can change which is lowest.", "r²SCAN can choose the wrong magnetic order, or give one to a crystal that really has none."], "caution": "Some of these results are doubtful; see the notes after them.", "values": {"formation_energy_eV_per_atom": -1.8, "energy_above_hull_meV_per_atom": 26, "cohesive_energy_eV_per_atom": 4.96, "band_gap_eV": 0.7, "gap_is_direct": false, "least_direct_gap_eV": 0.8, "density_g_per_cm3": 4.82, "volume_Å3_per_atom": 14.23, "magnetic_order": "antiferromagnetic", "kind_of_order_is_decided_in_this_method": true, "net_moment_μB_per_formula_unit": 0.0, "formation_energy_with_spin_orbit_eV_per_atom": -1.783, "band_gap_with_spin_orbit_eV": 0.69, "dimensions_of_bonding": 3, "is_polar": false, "nearest_neighbours_Å": {"P–O": 1.49, "Ru–O": 1.93, "Tl–O": 2.98}, "neighbours": {"Tl": "6 O at 2.98 Å", "Ru": "6 O at 1.93 Å [RuO₆ octahedron]", "P": "4 O (1 at 1.49 and 3 at 1.56 Å)", "O1": "1 P at 1.49 Å and 3 Tl at 2.98 Å", "O2": "1 P at 1.56 Å and 1 Ru at 1.93 Å (P–O–Ru 137°)"}, "lowest_mixture_of_other_formulas": [{"formula": "Tl2P2O7", "space_group": "P-1", "share_of_atoms": 0.458, "formation_energy_eV_per_atom": -1.898, "structure_is_from": "OQMD"}, {"formula": "RuP2O7", "space_group": "P-1", "share_of_atoms": 0.417, "formation_energy_eV_per_atom": -1.935, "structure_is_from": "OQMD"}, {"formula": "RuO2", "space_group": "P4_2/mnm", "share_of_atoms": 0.125, "formation_energy_eV_per_atom": -1.193, "structure_is_from": "the Materials Project"}], "energy_above_that_mixture_meV_per_atom": 26}, "structure": {"cell": {"a": 4.802, "c": 25.649}, "sites": [["Tl", "3a", 0, 0, 0], ["Ru", "3b", 0, 0, 0.5], ["P", "6c", 0, 0, 0.2327], ["O", "6c", 0, 0, 0.2907], ["O", "18f", 0.0154, 0.3824, 0.8773]], "relaxed_in": "r²SCAN", "before_relaxation": {"source": "a calculated one, made by putting other elements into a structure from the Materials Project or the Crystallography Open Database and relaxing it with the learned potential PET-OMat", "space_group": "R-3", "cell": {"a": 4.858, "c": 26.524}, "sites": [["Tl", "3a", 0, 0, 0], ["Ru", "3b", 0, 0, 0.5], ["P", "6c", 0, 0, 0.2309], ["O", "6c", 0, 0, 0.2877], ["O", "18f", 0.0149, 0.3841, 0.8764]]}}, "notes_on_the_results": {"notes": ["DFT reaches this structure both by itself and after a learned potential has taken the relaxation's first steps. No distortion of lower symmetry was looked for, except any that an order of spins or orbitals brings, so the crystal may be unstable against one.", "Through its 6 O, Tl shares edges with 6 Tl, and corners with 6 P. Through its 6 O, Ru shares corners with 6 P. Through its 4 O, P shares corners with 3 Tl and 3 Ru.", "A non-collinear magnetic order, of which none was calculated, is likely to be lower.", "Without a U, the gap in r²SCAN of a compound with moments on an open d shell can be several times too narrow."]}, "run_times": {"relaxation_and_ground_state": ["Our DFT code, r²SCAN single point, 7 runs (12 atoms): from 7 s (81 k-points, light settings) to 23 s (64 k-points, spin-polarised) on 4 vCPUs (Intel Xeon), summing to 1.8 min.", "Our DFT code, r²SCAN single point, 5 runs (spin-polarised): from 5 s (24 atoms, 49 k-points, light settings) to 12 s (24 atoms, 64 k-points, light settings) on 16 vCPUs, summing to 44 s.", "Our DFT code, r²SCAN relaxation, 5 runs (spin-polarised): from 10 s (12 atoms, 256 k-points, 2 steps) to 41 s (24 atoms, 128 k-points, 2 steps) on 16 vCPUs, summing to 1.8 min.", "Our DFT code, r²SCAN single point with band energies, 4 runs (24 atoms, spin-polarised): from 22 s (48 k-points, bands at 14 k-points) to 63 s (128 k-points, bands at 215 k-points) on 16 vCPUs (Intel Xeon), summing to 2.6 min.", "Our DFT code, r²SCAN+SOC single point with band energies (24 atoms, 48 k-points, bands at 14 k-points): 1.8 min on 16 vCPUs (Intel Xeon).", "Together these used 2.0 vCPU-hours."]}}